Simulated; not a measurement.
{"step": "CoCp2* → Co(Cp)* + (Cp)*", "covered_by": "Cl*, 10 in the cell, or 6.4 a nm²", "abbreviations": {"Cp": "cyclopentadienyl, C5H5"}, "face": "CoSi(100)", "about": "Part of a network of reactions for the thermal atomic layer deposition of CoSi on itself. The slab was cut from the crystal at rev-vdW-DF2's lattice (a = 4.419 Å), and is 7.5 Å thick, with its lowest 50% of atoms held and Co and Si outermost. In rev-vdW-DF2 it had the lowest surface energy, by only 1 to 3%, of 29 endings of 6 low-index faces that aren't polar, each in its smallest cell, at chemical potentials midway between those of the film's equilibria with its two neighbouring solids. In rev-vdW-DF2's tests of this slab with Cl, CO and an adatom, a finer k-mesh than the energies' moved an energy of adsorption by up to 0.008 eV (0.5%), a wider cell (where the site was the same) by 0.005 eV (0.3%), and more held layers by 0.01 eV (0.7%), where the percentages are of those energies' mean size. The clean slab has no moment in rev-vdW-DF2, but r²SCAN+rVV10 has a magnetic state that is 20 meV an atom lower, which isn't used.", "method": "Plane-wave PAW DFT in our DFT code. rev-vdW-DF2 made the structures and vibrations, from starts that learned potentials proposed, and r²SCAN+rVV10, optB88-vdW and RPBE are single points on those structures. optB88-vdW is close kin to rev-vdW-DF2, so their agreement shows little. RPBE has no dispersion, so it binds large fragments too weakly, to the slab and to each other. A star marks what is adsorbed. Energies are electronic, with no zero-point energy unless they say so. PET-MAD ran with D3 dispersion. The slab is Co64Si64, with its lowest 64 atoms held, in a cell of 1.56 nm² by 27.5 Å, with a dipole correction. Its k-mesh is 2×2 shifted for structures and 2×2 shifted for energies, which are extrapolated from a Gaussian smearing of 0.2 eV. Each energy had a search for lower electronic states. rev-vdW-DF2's also tested for a magnet, and the other methods have spin only where it found one. In a bond or a structure the slab's atoms are marked (s) and the layer's (l), and z is from the slab's highest atom under the layer alone. Atoms count as bonded within 1.22 times the sum of their covalent radii plus 0.1 Å, and hollows of different stacking aren't told apart. Wavenumbers are with the slab held still, so by the reduced mass the stretch of a bond to one of its atoms is too low, by up to about half where that atom is much the lighter. The layer is held still too, so the stretch of a heavy atom's bond to one of its light atoms can be several times too low. The layer's copies are spectators, and whatever the equation names is added to them. Every structure has that same count, which stay whole on the slab but are arranged anew, and its energy is taken against the layer alone, as its own search arranged it, which needn't be the lowest way. What is added can squeeze the spectators into the rest of a small cell, which can cost more than on a wide face at this coverage. Only a metal atom that is added, bare or in a complex, may bond to spectators, and not if one of its ligands is their like. Any other bond to one counts as another species, and so as another step. Whether such a layer would form, or last at a process's temperature, isn't tested here. Each reactant and product is at its lowest found, in a cell of its own with the whole layer. But CoCp2* was sought by landing the free molecule, so a lower form may lie behind a barrier. A path may pass through such a form, and the values still count from the given one.", "the_layer_alone_in_rev-vdW-DF2": {"copies_by_their_bonds": {"Cl to 1 Co and 1 Si": 6, "Cl to 1 Co": 2, "Cl to 1 Si": 2}}, "search": "The learned potential PET-MAD began 32 scans, tried tops in 112 further arrangements of the spectators, and refined the lowest. DFT tried 2 of its lowest paths, and a lower one may exist. Moves between sites, of the spectators too, are taken to be faster than the step.", "known_errors": ["Against 15 barriers of small molecules on Ru, Rh, Ir and NiAl, derived from measurements (three are those of functionals that match molecular beams, one of them RPBE), the mean absolute error was 0.41 eV (46% of the mean size) in rev-vdW-DF2, 0.50 (55%) in r²SCAN+rVV10, 0.35 (39%) in optB88-vdW and 0.16 (18%) in RPBE. On average rev-vdW-DF2 put the 7 from the gas 0.56 eV (77%) too low, the 5 splittings on the surface 0.29 eV (31%) too low and the 3 recombinations 0.28 eV (22%) too high. In rev-vdW-DF2, 29 differences between them of over 0.2 eV (0.87 on average) were 58% off, and 86% had the right sign. So rev-vdW-DF2 missed our pass mark (0.2 eV and 25%, with differences under 50% off and 85% right in sign). RPBE met it. Trends between faces are barely tested. No measured case had a halogen, a precursor or a large ligand, or was on Mo or a silicide.", "In all 26 whole reactions that were checked against tabulated enthalpies (of metal halides, carbonyls and RuO₄), all four methods put the way from the gaseous precursor to the film too far uphill, by a mean 1.6 to 1.9 eV a molecule (47% to 57% of the mean size). Their spread doesn't show this error, and how it's shared among the steps is unknown.", "That check is of clean faces. Among spectators only two values were checked, water's binding among O on Ru and CO's barrier to burning among O on Rh (with 0.44 of a layer, against the measured 0.5), and the mean absolute error was 0.18 eV (20% of the mean size) in rev-vdW-DF2, 0.33 (37%) in r²SCAN+rVV10, 0.18 (21%) in optB88-vdW and 0.27 (30%) in RPBE. These are too few for a pass.", "A lower arrangement may exist. A fragment that is no step's reactant has seldom had such a start.", "Of 161 random states and tops on covered faces, a search twice as long from another seed found one lower by over 0.1 eV for 29 (18%), by 1.12 eV at most, and only a higher one for 25. It found one for 1 of the 2 that had none.", "In 14 random cases with no spin in the narrower cells, VASP's r²SCAN+rVV10 gave the saddles' heights over their two ends within 0.008 eV of this program's on average (1.0% of their mean size), and 0.04 eV at worst."], "outcome": "The top is a saddle that was converged on DFT's forces, with a negative curvature along its mode. DFT relaxations from its two sides gave the structures before and after it. Those could stop at 0.05 eV/Å, so either may be a shelf and no true minimum. It's the highest point of a path of several stages, not all of which DFT followed. The reactants are still whole on both sides of this saddle, so it only changes how they're bound. A further search went on from there towards the products, and its top lies 0.22 eV lower in rev-vdW-DF2.", "top_above_the_reactants_eV": {"covered": {"rev-vdW-DF2": 2.37, "r²SCAN+rVV10": 2.53, "optB88-vdW": 2.33, "RPBE": 3.1, "range": "0.77 eV, 30% of their mean size (0.20 eV without RPBE)"}}, "top_above_the_free_molecule_eV": {"covered": {"rev-vdW-DF2": 0.16, "optB88-vdW": -0.03, "RPBE": 1.97, "range": "2.00 eV, 278% of their mean size (0.19 eV without RPBE)", "signs": "too near zero to tell"}}, "rates": {"about": "By transition-state theory, at kT/h over the highest in free energy of the top and the two sides, with no tunnelling, diffusion or count of equivalent paths. Where two fragments meet, a constant is per site, and is to be multiplied by both coverages. The adsorbate's atoms vibrate harmonically on a rigid slab, with imaginary modes and those under 50 cm⁻¹ raised to that, which understates the entropy of what is loosely bound. They leave out the layer's own vibrations and the entropy of its arrangements. The products apart have no energy here, so no rise to them is counted.", "°C": [200, 300, 400], "forward": {"rev-vdW-DF2_zero_point_change_to_the_top_eV": -0.13, "rev-vdW-DF2_prefactor_over_the_top_at_300_°C_per_s": "2.4e+12", "log10_rate_constant_per_s": {"rev-vdW-DF2": [-11.6, -7.3, -4.3], "r²SCAN+rVV10": [-13.2, -8.7, -5.5], "optB88-vdW": [-11.1, -6.9, -4.0], "RPBE": [-19.3, -13.7, -9.8], "range": [8.2, 6.8, 5.8], "range_without_RPBE": [2.1, 1.8, 1.5]}}, "from_the_gas": {"about": "Of an ideal gas that is trapped at every collision, and then either leaves or takes this step, on 15 sites a nm². It assumes a free way to where the path begins, which may be a ready hole in the layer, so the real chance may be orders of magnitude lower.", "collisions_per_site_and_s_at_10_Pa": [5900.0, 5300.0, 4900.0], "log10_chance_per_collision_if_the_way_in_is_free": {"rev-vdW-DF2": [-8.1, -7.6, -7.2], "optB88-vdW": [-6.0, -5.9, -5.8], "RPBE": [-27.3, -23.5, -20.8], "range": [21.3, 17.6, 15.0], "range_without_RPBE": [2.1, 1.7, 1.4]}}}, "in_rev-vdW-DF2": {"apart": {"CoCp2*": "it lies clear of the slab"}, "along_the_path": {"before": {"eV_against_the_top_on_the_structures_mesh": -2.2, "parting_Co1–C2_Å": 2.03, "bonded": "no bond to the slab"}, "top": {"eV_against_the_top_on_the_structures_mesh": 0.0, "parting_Co1–C2_Å": 2.05, "bonded": "C to 1 Co; H to 1 Co"}, "after": {"eV_against_the_top_on_the_structures_mesh": -0.59, "parting_Co1–C2_Å": 2.03, "bonded": "C to 1 Co; H to 1 Co; Co to a spectator's Cl"}}, "at_the_top": {"bonds_to_the_slab_Å": {"C18–Co(s)": [2.18], "H19–Co(s)": [1.78]}, "own_bonds_Å": {"Co1–C2": 2.05, "Co1–C4": 2.05, "C2–C4": 1.44, "Co1–C6": 2.08, "C4–C6": 1.42, "Co1–C8": 2.05, "C6–C8": 1.44, "Co1–C10": 2.06, "C2–C10": 1.43, "C8–C10": 1.43, "Co1–C12": 2.31, "C12–C14": 1.45, "C14–C16": 1.37, "Co1–C18": 2.2, "C16–C18": 1.47, "Co1–C20": 2.02, "C12–C20": 1.41, "C18–C20": 1.45}, "bader_charge_e": 0.58, "bader_charges_e": {"Co1": 0.74, "C2": -0.09, "C4": -0.1, "C6": -0.08, "C8": -0.1, "C10": -0.07, "C12": -0.07, "C14": -0.01, "C16": -0.04, "C18": -0.26, "C20": -0.14}, "work_function_eV": {"the_layer_alone": 6.02, "with_it": 4.63}, "moment_of_the_cell_μB": 0.57, "wavenumbers_cm-1": "229i 48 58 69 86 96 119 159 167 177 221 287 333 369 379 517 541 550 595 720 765 784 790 800 807 813 823 844 871 878 893 900 903 942 981 986 1002 1035 1040 1045 1069 1108 1109 1195 1246 1275 1322 1326 1340 1373 1397 1413 1461 2622 3102 3121 3132 3134 3137 3145 3146 3148 3157", "to_the_nearest_spectators_Å": ["H17–Cl(l) 2.58", "H19–Cl(l) 2.67", "Co1–Cl(l) 2.67"], "structure_Å": "Co1 0.00 0.00 3.72; C2 -0.35 0.67 5.62; H3 0.07 1.58 6.04; C4 0.25 -0.64 5.66; H5 1.20 -0.90 6.11; C6 -0.63 -1.53 4.98; H7 -0.44 -2.58 4.78; C8 -1.75 -0.77 4.48; H9 -2.55 -1.15 3.87; C10 -1.58 0.58 4.91; H11 -2.24 1.41 4.66; C12 1.61 1.62 3.41; H13 2.52 1.58 4.00; C14 0.65 2.70 3.41; H15 0.67 3.57 4.07; C16 -0.34 2.40 2.50; H17 -1.25 2.97 2.32; C18 0.01 1.14 1.84; H19 -0.78 0.42 1.47; C20 1.30 0.73 2.36; H21 1.95 -0.07 1.99; Co(s) -0.43 0.72 -0.25; Cl(l) -3.31 4.45 1.86; Cl(l) -3.35 1.06 1.87; Cl(l) -0.05 -2.02 1.97"}}, "notes": ["CoCp2* is bound differently on the clean face (C to 1 Co (×2)), so the two faces' values are of unlike states.", "The clean face's top is no saddle."], "doubts": ["The barrier to getting through the layer from the gas has no estimate here, and may be what limits this step.", "Some of these results are doubtful; see the notes after them."], "notes_on_the_results": {"doubts": ["CoCp2* has no bond to the surface, but a Bader charge of +0.88 e in rev-vdW-DF2. The energy of such a transfer of charge depends on the cell's area, and these functionals tend to overstate it.", "CoCp2* on the clean face has a moment, but r²SCAN+rVV10 would make the whole slab a magnet. So that method ran without spin, and its energy includes rev-vdW-DF2's change with spin, of -0.00 eV.", "The top has a moment, but r²SCAN+rVV10 would make the whole slab a magnet. So that method ran without spin, and its energy includes rev-vdW-DF2's change with spin, of -0.02 eV.", "The clean face's top has a moment, but r²SCAN+rVV10 would make the whole slab a magnet. So that method ran without spin, and its energy includes rev-vdW-DF2's change with spin, of -0.12 eV."]}, "run_times": ["a search for a fragment's layers with the learned potential PET-MAD (152 atoms): 6,152 s on 16 vCPUs (AMD EPYC).", "anneals by molecular dynamics, and relaxations with a learned potential, and not DFT (138 atoms): 116 s on one shared H100.", "relaxations with a learned potential, and not DFT (138 atoms): 2 s on one shared H100.", "rev-vdW-DF2 relaxation of a slab in our DFT code, 4 runs (138 atoms): 131 to 196 s each on 16 vCPUs (AMD EPYC).", "rev-vdW-DF2 single point on a slab in our DFT code, with a search for lower electronic states, 5 runs (138 to 159 atoms): 65 to 1,626 s each on 16 vCPUs (AMD EPYC).", "a search for a fragment's poses with the learned potential PET-MAD (149 atoms): 1,443 s on 16 vCPUs (AMD EPYC).", "a search for a step's saddles with the learned potential PET-MAD, 3 runs (149 to 159 atoms): 3,881 to 5,092 s each on 16 vCPUs (AMD EPYC).", "a search for a fragment's poses among spectators with the learned potential PET-MAD (159 atoms): 548 s on 16 vCPUs (Intel Xeon).", "rev-vdW-DF2 search for a saddle and its ends in our DFT code, with the learned potential PET-MAD choosing the steps, 2 runs (159 atoms): 2,239 to 7,953 s each on 16 vCPUs (AMD EPYC).", "r²SCAN+rVV10 single point on a slab in our DFT code, with a search for lower electronic states, 2 runs (138 to 159 atoms): 391 to 441 s each on 16 vCPUs (AMD EPYC, Intel Xeon).", "optB88-vdW single point on a slab in our DFT code, with a search for lower electronic states, 2 runs (138 to 159 atoms): 100 to 1,325 s each on 16 vCPUs (AMD EPYC).", "RPBE single point on a slab in our DFT code, with a search for lower electronic states, 2 runs (138 to 159 atoms): 64 to 2,205 s each on 16 vCPUs (AMD EPYC, Intel Xeon).", "rev-vdW-DF2 force constants of an adsorbate by finite differences in our DFT code, 4 runs (159 atoms): 1,572 to 6,833 s each on 16 vCPUs (AMD EPYC, Intel Xeon)."]}